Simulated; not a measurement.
{"formula": "C16H13N3S", "space_group": "P-1", "property": "band gap under pressure", "method": {"name": "r²SCAN+rVV10, from cells of slightly less and more volume with the shape and atoms relaxed, at 0 K", "program": "dft", "known_error": "In our tests of r²SCAN on nine mostly stiff crystals without moments, the gap's dE/d ln V was on average 1.0 eV from the measured one and its dE/dP 7 meV per GPa, though a soft crystal's error per GPa can be many times that."}, "notes": ["Its molecules, chains or layers are only weakly bound to one another, so the modulus, and any slope per GPa, is rough.", "The remaining notes are on the crystal's structure and ground state.", "In a crystal of molecules, the gap in r²SCAN+rVV10 was typically 35 to 45% narrower than by G₀W₀ in our tests."], "caution": "Some of these results are doubtful; see the notes after them.", "values": {"gap_slope_with_pressure_meV_per_GPa": -70.6, "gap_slope_with_log_volume_eV": 0.82, "least_direct_gap_slope_with_log_volume_eV": 0.99, "hydrostatic_bulk_modulus_GPa": 11.6}, "structure": {"cell": {"a": 8.438, "b": 8.98, "c": 10.701, "alpha": 60.58, "beta": 67.41, "gamma": 82.88}, "sites": [["C", "2i", 0.0231, 0.3305, 0.3328], ["C", "2i", 0.0404, 0.1974, 0.5886], ["C", "2i", 0.0681, 0.4692, 0.1807], ["C", "2i", 0.1073, 0.3156, 0.4295], ["C", "2i", 0.1149, 0.8997, 0.352], ["C", "2i", 0.1239, 0.7791, 0.6117], ["C", "2i", 0.1345, 0.1666, 0.692], ["C", "2i", 0.1934, 0.8913, 0.4496], ["C", "2i", 0.2682, 0.4252, 0.3572], ["C", "2i", 0.2438, 0.9189, 0.0594], ["C", "2i", 0.2953, 0.5194, 0.4203], ["C", "2i", 0.3537, 0.9825, 0.3877], ["C", "2i", 0.3982, 0.4347, 0.2232], ["C", "2i", 0.4486, 0.6192, 0.3522], ["C", "2i", 0.4224, 0.3745, 0.7793], ["C", "2i", 0.4485, 0.4664, 0.844], ["H", "2i", 0.0951, 0.2471, 0.7476], ["H", "2i", 0.1085, 0.033, 0.7832], ["H", "2i", 0.1446, 0.6942, 0.8213], ["H", "2i", 0.1303, 0.9137, 0.0365], ["H", "2i", 0.1958, 0.5149, 0.5231], ["H", "2i", 0.2729, 0.1918, 0.6271], ["H", "2i", 0.3073, 0.8429, 0.6651], ["H", "2i", 0.2739, 0.7899, 0.129], ["H", "2i", 0.3538, 0.9817, 0.9505], ["H", "2i", 0.3005, 0.3009, 0.8303], ["H", "2i", 0.3818, 0.3587, 0.1751], ["H", "2i", 0.3471, 0.4648, 0.9445], ["H", "2i", 0.4683, 0.6894, 0.4039], ["N", "2i", 0.0908, 0.5842, 0.0583], ["N", "2i", 0.1981, 0.77, 0.705], ["N", "2i", 0.4876, 0.0478, 0.3467], ["S", "2i", 0.2203, 0.0458, 0.1543]], "relaxed_in": "r²SCAN+rVV10", "starting_structure": "a measured one from the Crystallography Open Database"}, "ground_state": {"method": "r²SCAN+rVV10", "program": "dft", "energy_above_hull_meV_per_atom": 222, "band_gap_eV": 2.41, "magnetic_order": "none"}, "notes_on_the_results": {"notes": ["With 2% less and more volume (steps of 0.02 in ln V), and the shape and atoms relaxed, the pressure changes by +0.25 and −0.21 GPa, which is a bulk modulus of 11.6 GPa. Each 1% of volume changes a by 0.44%, b by 0.34% and c by 0.05%, and the angles too.", "The r²SCAN+rVV10 gap changes by −16 meV when squeezed and by +16 meV when stretched, so dE/d ln V is 0.82 eV and dE/dP is −70.6 meV per GPa.", "The least direct gap changes by −20 meV when squeezed and by +20 meV when stretched, so its dE/d ln V is 0.99 eV and its dE/dP is −85.9 meV per GPa.", "A slope of under 1 eV in the volume is within the method's error, so even its sign is unsure.", "The remaining notes are on the crystal's structure and ground state.", "Its volume ends 6% smaller than in the measured structure from which it began. The calculation leaves out thermal and zero-point expansion."]}, "run_times": {"this_property": ["r²SCAN+rVV10 relaxation in a fixed cell, 11 runs (66 atoms, 80 k-points): from 38 s (1 step) to 5.9 min (10 steps) on 16 vCPUs (Intel Xeon), summing to 36 min.", "r²SCAN+rVV10 single point with band energies, 3 runs (66 atoms, bands at 64 k-points): from 23 s (18 k-points) to 33 s (16 k-points) on 16 vCPUs, summing to 87 s.", "Together these used 10 vCPU-hours."]}}